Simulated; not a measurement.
{"formula": "K3MgNi2F9", "space_group": "P-3m1", "property": "magnetic ground state among collinear orders", "method": {"name": "r²SCAN+U (U = 2.4 eV on Ni)", "program": "dft", "known_error": "On oxides and halides with a U in our tests, it told rightly whether a magnet has a net moment or is an antiferromagnet in 158 of 184, missed measured ordered moments by 0.3 μB on average, and gave an order to 10 of 11 that really have none. Its competing phases and elements may have used any of our builds. Put on one zero, their energies agreed within 0.13 meV per atom in nine of ten, but about one magnetic run in fifty ended in another state."}, "notes": ["The moments are spins alone, and a site's is that within a sphere whose radius is about 0.4 of its atom's shortest bond.", "In our tests on five chlorides and bromides, the gap in r²SCAN with a U was up to 1.5 eV too narrow. We have tested no fluoride, whose gap may be several eV too narrow."], "caution": "Some of these results are doubtful; see the notes after them.", "values": {"magnetic_order": "antiferromagnetic", "kind_of_order_is_decided_in_this_method": true, "net_moment_μB_per_formula_unit": 0.0, "site_moments_μB": {"Ni": [1.75, -1.75]}, "list_of_orders": [{"order": "the ground state's order (spins opposed in all of the Ni–Ni pairs at 4.03 Å, all at 5.62 Å and none at 5.66 Å)", "energy_meV_per_magnetic_atom": -36}, {"order": "spins opposed in all of the Ni–Ni pairs at 4.03 Å, none at 5.62 Å and none at 5.66 Å", "energy_meV_per_magnetic_atom": -36}, {"order": "spins opposed in 2/3 of the Ni–Ni pairs at 4.03 Å, 2/3 at 5.62 Å and 2/3 at 5.66 Å", "energy_meV_per_magnetic_atom": -24}, {"order": "spins opposed in 2/3 of the Ni–Ni pairs at 4.03 Å, 1/3 at 5.62 Å and 2/3 at 5.66 Å", "energy_meV_per_magnetic_atom": -24}, {"order": "parallel spins", "energy_meV_per_magnetic_atom": 0}]}, "structure": {"cell": {"a": 5.659, "c": 6.934}, "sites": [["K", "1a", 0, 0, 0], ["K", "2d", "1/3", "2/3", 0.3298], ["Mg", "1b", 0, 0, 0.5], ["Ni", "2d", "1/3", "2/3", 0.8302], ["F", "3e", 0.5, 0, 0], ["F", "6i", 0.1655, 0.8345, 0.6647]], "relaxed_in": "r²SCAN+U (U = 2.4 eV on Ni)", "starting_structure": "a calculated one from the Alexandria database"}, "ground_state": {"method": "r²SCAN+U", "program": "dft", "energy_above_hull_meV_per_atom": 2}, "notes_on_the_results": {"notes": ["By their coarse meshes of k-points, the list's energies can be several meV off.", "Spins are opposed in all of the Ni–Ni pairs at 4.03 Å and in all at 5.62 Å. The spins form alternating (001) layers, 2.4 to 4.6 Å apart. The pairs that F bridges at over 140° are Ni–F–Ni at 4.03 Å (180°), all opposed.", "This is the lowest state found from nine collinear starts. The list's distances and energies, per Ni, are from rougher runs with fewer k-points, on the structure relaxed from parallel spins. With the full k-points, and relaxed only where that promised a gain, this state lies 36 meV per Ni below parallel spins. Relaxing this order promised next to no gain, so its structure is the one to which the parallel start relaxed. The list leaves out further states, from −12.6 up."]}}